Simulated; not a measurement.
{"formula": "Na3MnF7", "space_group": "Cm", "property": "relaxed structure and formation energy", "method": {"name": "r²SCAN+U (U = 1.7 eV on Mn)", "program": "dft", "known_error": "On oxides and halides with a U in our tests, it missed measured formation enthalpies by 0.03 eV per atom and volumes by 1% on average. Its competing phases and elements may have used any of our builds. Put on one zero, their energies agreed within 0.13 meV per atom in nine of ten, but about one magnetic run in fifty ended in another state."}, "notes": ["A learned potential took the relaxation's first steps, and DFT finished it. No distortion of lower symmetry was looked for, except any that an order of spins or orbitals brings, so the crystal may be unstable against one.", "The hull is built from a list of measured and predicted phases of these elements, in the same method. Most of those were relaxed by a learned potential and then loosely by DFT, which in a few left the potential's cell as it was.", "The energies of the metals with a U, and of O₂, F₂ and Cl₂, each have a shift that is fitted to measured formation enthalpies.", "In our tests on fluorides of Cr and Co, the method favoured the metal's higher valence by about 0.2 eV per metal atom, which bears on the energy above the hull.", "A label such as Na1 counts that element's sites, in the structure's order.", "The formation energy is relative to bcc Na, Mn's fitted energy and F₂'s fitted energy.", "In our tests on five chlorides and bromides, the gap in r²SCAN with a U was up to 1.5 eV too narrow. We have tested no fluoride, whose gap may be several eV too narrow.", "r²SCAN+U can choose the wrong magnetic order, or give one to a crystal that really has none."], "caution": "Some of these results are doubtful; see the notes after them.", "values": {"formation_energy_eV_per_atom": -2.807, "energy_above_hull_meV_per_atom": 65, "band_gap_eV": 1.96, "gap_is_direct": false, "least_direct_gap_eV": 2.02, "density_g_per_cm3": 3.0, "volume_Å3_per_atom": 12.93, "magnetic_order": "ferromagnetic", "kind_of_order_is_decided_in_this_method": false, "net_moment_μB_per_formula_unit": 3.0, "dimensions_of_bonding": 3, "is_polar": true, "nearest_neighbours_Å": {"Mn–F": 1.81, "Na–F": 2.08}, "neighbours": {"Na1": "7 F (3 at 2.12 to 2.36 and 4 at 2.67 to 2.70 Å)", "Na2": "7 F at 2.08 to 2.60 Å", "Mn": "6 F (2 at 1.81, 2 at 1.82 and 2 at 1.83 Å) [MnF₆ octahedron, angles 86 to 96°]", "F1 and F2": "1 Mn at 1.83 Å and 3 Na at 2.34 to 2.42 Å", "F3": "3 Na (2 at 2.08 and 1 at 2.12 Å)", "F4": "1 Mn at 1.82 Å and 3 Na (1 at 2.32, 1 at 2.60 and 1 at 2.70 Å)", "F5": "1 Mn at 1.81 Å and 3 Na (1 at 2.35, 1 at 2.44 and 1 at 2.67 Å)"}, "shortest_distances_of_other_pairs_Å": {"Na–Mn": 3.31, "Na–Na": 3.34}, "lowest_mixture_of_other_formulas": [{"formula": "Na2MnF6", "space_group": "P4_2/mnm", "share_of_atoms": 0.818, "formation_energy_eV_per_atom": -2.852, "structure_is_from": "OQMD"}, {"formula": "NaF", "space_group": "Fm-3m", "share_of_atoms": 0.182, "formation_energy_eV_per_atom": -2.962, "structure_is_from": "the Materials Project"}], "energy_above_that_mixture_meV_per_atom": 65}, "structure": {"cell": {"a": 7.544, "b": 7.414, "c": 5.68, "beta": 116.5}, "sites": [["Na", "2a", 0, 0, 0], ["Na", "4b", 0.0119, 0.2694, 0.536], ["Mn", "2a", 0.4996, 0, 0.0278], ["F", "2a", 0.3502, 0, 0.2076], ["F", "2a", 0.6567, 0, 0.859], ["F", "2a", 0.9824, 0, 0.6169], ["F", "4b", 0.1437, 0.3183, 0.2432], ["F", "4b", 0.3539, 0.1754, 0.8045]], "relaxed_in": "r²SCAN+U (U = 1.7 eV on Mn)", "before_relaxation": {"source": "a calculated one from the Alexandria database", "space_group": "Cm", "cell": {"a": 7.756, "b": 7.543, "c": 5.824, "beta": 116.77}, "sites": [["Na", "2a", 0, 0, 0], ["Na", "4b", 0.0128, 0.2684, 0.5424], ["Mn", "2a", 0.4998, 0, 0.0342], ["F", "2a", 0.3489, 0, 0.209], ["F", "2a", 0.6587, 0, 0.8708], ["F", "2a", 0.9838, 0, 0.6222], ["F", "4b", 0.1405, 0.3174, 0.2509], ["F", "4b", 0.3569, 0.1759, 0.809]]}}, "notes_on_the_results": {"notes": ["Another state ties with parallel spins, which are shown by convention.", "The lowest orders that were compared lie within 1 meV per magnetic atom of each other, so in this method the crystal would order only below about 10 K, if at all, unless other pairs of spins couple more strongly.", "Through its 7 F, each Na shares edges with 6 Na and 2 Mn, and corners with 2 Na and 2 Mn. Through its 6 F, Mn shares edges with 6 Na, and corners with 6 Na.", "An estimate puts this formula's other structure higher. It rests on a stored DFT result in the DFT code's r²SCAN+U+rVV10, shifted by a fit to the scale of the DFT code's r²SCAN+U. Only the shift depends on a structure that a learned potential relaxed. The nearest is in space group P4/mbm, and is estimated to lie about 25 meV per atom higher.", "The relaxed crystal is itself among the listed phases, one from Alexandria.", "The magnetic order is undecided, since the lowest states are too close to rank with confidence.", "The gap depends on the order: in r²SCAN+U and on the same k-points, another state, with opposed spins and no net moment, has a gap that is 0.11 eV wider.", "Occupations of the d shells' natural orbitals, out of 1 for each spin, with U = 1.7 eV on Mn: Mn, majority 0.99 × 3, 0.41, 0.40 and minority 0.30, 0.29, 0.13 × 2, 0.12.", "The band gap runs from the top of the valence bands at Γ in the minority spin to the bottom of the conduction bands at the zone-boundary point k = (1, 0, −0.5) in the other. The least direct gap within one spin lies at the zone-boundary point k = (1, 0, −0.5). Here k is in the reciprocal axes of the conventional cell."]}, "run_times": {"relaxation_and_ground_state": ["The learned potential PET-OMat, first guess at the structure, which DFT may not use (11 atoms): 9 s on 4 vCPUs (AMD EPYC).", "r²SCAN+U single point, 8 runs (spin-polarised): from 15 s (11 atoms, 45 k-points, light settings) to 24 s (22 atoms, 24 k-points, light settings) on 4 vCPUs (Intel Xeon), summing to 2.7 min.", "r²SCAN+U single point, 5 runs (spin-polarised): from 10 s (22 atoms, 24 k-points, light settings) to 19 s (11 atoms, 288 k-points) on 16 vCPUs (Intel Xeon), summing to 73 s.", "r²SCAN+U relaxation (11 atoms, 60 k-points, spin-polarised, 6 steps): 14 s on 16 vCPUs (Intel Xeon).", "r²SCAN+U single point (11 atoms, 45 k-points, light settings): 31 s on 4 vCPUs (Intel Xeon).", "r²SCAN+U single point with band energies, 2 runs (11 atoms, 288 k-points, spin-polarised): 28 s (bands at 26 k-points) and 37 s (bands at 125 k-points) on 16 vCPUs (Intel Xeon).", "Together these used 54 vCPU-minutes."]}}